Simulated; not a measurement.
{"material": "Fm-3m CoSi₂(111) on Fm-3m Co₂MnSi(111)", "family": "joints between two conductors", "design": {"substrate": "Co2MnSi", "film": "CoSi2", "fit": 1}, "method": "One abrupt interface between two stoichiometric slabs in vacuum, at 0 K, with the film strained to the substrate. Indices are on the axes of each space group's standard setting. Each crystal was relaxed beforehand in r²SCAN+rVV10 in VASP. The learned potential PET-MAD ranked its faces and endings, and with D3 chose the arrangement, and but for magnetic metals and some other magnets set the film's thinning and inner displacements and each slab's far face, which DFT holds as they are. r²SCAN+rVV10 in our DFT code (PAW, 480 eV, dipole correction) relaxed up to 6 Å on each side of the interface, and the same atoms of each slab alone, for up to three pairs of endings. The values are those of the pair with the highest work of separation less the cost of its two cuts, which is the potential's less what the bare slabs gain in DFT.", "check_against_measurements": {"summary": "The works were compared with published values for 30 pairs. The 6 pairs of solid elements, whose values rest on estimated surface energies, were 0.27 J/m² off (root mean square), but the 24 of a metal on a carbide, nitride or boride, mostly measured as liquid drops and then raised by 28% (the median by which the solid metals' calculated surface energies exceed their liquids' measured surface tensions), were 1.3 J/m² too high on average, and their differences hardly beat predicting none (1.15 against 1.26 J/m²). The work functions of 41 faces, nearly all of elements, were 0.31 eV off, and 0.11 eV too low on average. Works between other compounds, and the distance, are unchecked. About a fifth of the library was added after this comparison: most of its magnets, ordered alloys and semimetals, every crystal of over 24 atoms, and those with Pr, Nd or a noble gas.", "properties": {"work of separation": {"bar": "missed, with an error in a change of 1.18 J/m², against a bar of 0.45 and 1.44 for predicting no change", "least_change_taken_as_resolved": "1.45 J/m²"}, "contact potential": {"bar": "missed, with an error in a change of 0.41 eV, against a bar of 0.30 and 0.82 for predicting no change", "least_change_taken_as_resolved": "0.45 eV"}}}, "warnings": ["Nothing tests how far the two crystals would react in time, or whether this interface could be grown. Other faces, endings or oxygen contents can give very different values."], "substrate": {"formula": "Co2MnSi", "space_group": "Fm-3m", "lattice_lengths_A": [5.573, 5.573, 5.573], "face": "(111)", "cells_in_the_ending": 1, "outer_planes_before_relaxing": "Co, Mn at 0.8 Å, Co at 1.6 Å, Si at 2.4 Å", "on_the_relaxed_bare_face": "each element's outermost atom lies at a depth of 0.0 Å for Co, 0.8 Å for Mn and 2.3 Å for Si", "bare_work_function_eV": 3.93}, "film": {"formula": "CoSi2", "space_group": "Fm-3m", "lattice_lengths_A": [5.308, 5.308, 5.308], "face": "(111)", "cells_in_the_ending": 1, "outer_planes_before_relaxing": "Si, Co at 0.8 Å, Si at 1.5 Å", "on_the_relaxed_bare_face": "each element's outermost atom lies at a depth of 0.0 Å for Si and 0.5 Å for Co", "note": "The lattice lengths are the unstrained crystal's, and the bare levels the strained film's.", "bare_work_function_eV": 5.11}, "fit": "1 cell of CoSi₂(111) on 1 of Co₂MnSi(111), with [01-1] along [10-1], in 13.4 Å² and 28 atoms; the film is strained by +5.0% and +5.0% in the plane and −2.6% along its normal", "values": {"work_of_separation_J_per_m2": 6.08, "shortest_distance_across_A": 2.31, "contact_potential_eV": 1.18}, "standard_errors": {}, "definitions": {"work_of_separation_J_per_m2": "The energy to part the interface into two relaxed slabs, with the film still strained.", "shortest_distance_across_A": "The shortest distance between an atom of the substrate and one of the film.", "contact_potential_eV": "The film's work function less the substrate's, on the bare faces that join."}, "search": ["the learned potential PET-MAD, with D3's dispersion, relaxed 48 placings of 3 pairs of endings, and has a work of separation of 5.48 J/m² for this one", "Co₂MnSi ends, before relaxing and in one cell of its face, in Co, Mn at 0.8 Å, Co at 1.6 Å, Si at 2.4 Å", "CoSi₂ ends, before relaxing and in one cell of its face, in Si, Co at 0.8 Å, Si at 1.5 Å", "the potential has no spin, and was given Ni in place of Co", "in the search, ferromagnetic Co₂MnSi kept its bulk's structure throughout"], "other_endings": ["in the same DFT with Co₂MnSi ending in Mn, Co at 0.8 Å, Si at 1.6 Å, Co at 2.4 Å, which ranks 1.92 J/m² behind: contact potential +0.99 eV and work of separation 4.07 J/m², with a bare work function of 4.12 eV for Co₂MnSi and Si–Mn nearest across (its joined cell's furthest atom, of Si, moved 0.16 Å)"], "bonding": "shortest distance across 2.31 Å (Si–Co, the film's atom first); contacts within 1.17 times their covalent radii and 0.7 Å of both atoms' shortest: Si–Co 37.2 per nm² at 2.31–2.38 Å, Co–Mn 7.4 per nm² at 2.41 Å, Co–Co 22.3 per nm² at 2.72 Å, Si–Mn 22.3 per nm² at 2.78–2.79 Å", "structure": {"cell_A": [[3.941, 0.0, 0.0], [-1.97, 3.413, 0.0], [0.0, 0.0, 38.4]], "symbols": "Si Co Mn Co Si Co Mn Co Si Co Mn Co Si Co Mn Co Si Co Si Si Co Si Si Co Si Si Co Si", "substrate_atoms": 16, "positions_from_the_learned_potential_A": [[1.97, 1.14, 7.64], [0.0, 2.28, 8.45], [0.0, 0.0, 9.25], [1.97, 1.14, 10.06], [0.0, 2.28, 10.86], [0.0, 0.0, 11.67], [1.97, 1.14, 12.47], [0.0, 2.28, 13.28], [0.0, 0.0, 14.08], [1.97, 1.14, 14.88], [-0.0, 2.28, 15.69], [0.0, 0.0, 16.49], [1.97, 1.14, 17.3], [-0.0, 2.28, 18.1], [0.0, 0.0, 18.91], [1.97, 1.14, 19.71], [1.97, 1.14, 30.76], [0.01, 0.01, 30.19], [0.01, 2.28, 29.53], [1.97, 3.41, 27.91], [-0.0, 2.26, 27.22], [1.97, 1.13, 26.54], [-0.01, 2.26, 24.93], [1.96, 1.12, 24.25], [1.97, 3.4, 23.54], [1.97, 1.12, 22.06], [1.97, 3.4, 21.2], [-0.0, 2.27, 20.41]], "relaxed_positions_A": [[1.97, 1.14, 7.64], [0.0, 2.28, 8.45], [0.0, 0.0, 9.25], [1.97, 1.14, 10.06], [0.0, 2.28, 10.86], [0.0, 0.0, 11.67], [1.97, 1.14, 12.47], [0.0, 2.28, 13.28], [0.0, 0.0, 14.08], [1.97, 1.14, 14.89], [0.0, 2.27, 15.69], [0.0, -0.0, 16.49], [1.97, 1.14, 17.3], [-0.0, 2.27, 18.12], [0.0, -0.0, 18.89], [1.97, 1.14, 19.8], [2.02, 1.12, 30.84], [0.05, -0.02, 30.27], [0.05, 2.26, 29.62], [2.01, 3.38, 28.0], [0.04, 2.24, 27.31], [2.01, 1.11, 26.63], [-0.0, 2.28, 24.99], [1.96, 1.14, 24.34], [1.96, 3.42, 23.6], [1.97, 1.14, 22.12], [1.97, 3.41, 21.3], [-0.0, 2.27, 20.5]], "largest_force_eV_per_A": 0.023}, "run_times": ["structure search with the learned potential PET-MAD and D3 (28 atoms): 77 s on 16 vCPUs (Intel Xeon).", "r²SCAN+rVV10 relaxation of a slab in our DFT code, 5 runs (12 to 28 atoms): 35 to 525 s each on 16 vCPUs (AMD EPYC).", "r²SCAN+rVV10 single point of a slab in our DFT code, 5 runs (12 to 28 atoms): 9 to 406 s each on 16 vCPUs (AMD EPYC, Intel Xeon)."]}